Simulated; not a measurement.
{"material": "amorphous Ti₀.₆Sc₀.₄O₁.₈ on monolayer WS₂", "family": "amorphous insulators on monolayer channels", "design": {"channel": "WS2", "host": "Ti", "guest": "Sc", "share": 0.4, "nitrogen": 0}, "what": "one periodic stack of amorphous Ti₀.₆Sc₀.₄O₁.₈ and monolayer WS₂, with two interfaces", "formula": "Sc16Ti24W12H8O76S24", "method": "A stack is periodic, with one perfect trigonal prismatic sheet of 12 formula units between the two faces of a film of the insulator. The film was melted and quenched alone by the learned potential PET-MAD, with every mass set to 25 u, and four hydrogens on each face, which extra anions balance (two H₂O in an oxide). Restraints kept it within 21 Å, the anions apart, and each hydrogen on an anion near its face. That potential, with D3's dispersion, laid the sheet on the film and set the stack's height. Then r²SCAN+rVV10 relaxed its atoms for up to about eight steps at Γ, and r²SCAN at one other k-point lined up the sheet and the film's middle by the potentials at their atoms. The insulator's edges are medians over 6 cells of the glass alone, which PET-MAD quenched and r²SCAN relaxed. They are from PBE0 with 1/ε∞ of exact exchange, in one snapshot of PET-MAD's zero-point and 300 K vibrations. The sheet is cut from the 2H crystal, as r²SCAN+rVV10 relaxes that. Its edges are the free sheet's in HSE06, each moved as spin–orbit coupling moves r²SCAN's. The code is our DFT code, but for the crystal, the spin–orbit shifts and the glass's ε∞, which are VASP's.", "check_against_measurements": {"summary": "This method failed its check, against 20 barriers for holes by photoemission on MoS₂ and WS₂ of one or more layers. A change of insulator was 1.31 eV off (root mean square), where 0.5 was allowed and predicting no change gives 1.28. The values were 1.0 eV off, and the worst, one each of TiO₂ and ZnO, 2.5 eV. Three changes of channel on silica were 0.95 eV off, against 0.57. Six conduction edges by internal photoemission were from 0.4 eV too low to 1.4 eV too high. These figures are from before hydrogen was tethered to the anions in the melt. The channel's gap, which the barrier for electrons subtracts, is unchecked, as are the density, the permittivity and the bonds.", "properties": {}}, "caveats": ["The barriers rest on the dipoles of the film's faces, which the potential and the assumed amount of hydrogen set, and the standard errors leave that out. The potential feels no long-range field, and nothing keeps a film unpolarised. So a stack's barriers are for the film's middle, between faces whose own can differ by 2 eV. An insulator that is grown on a sheet may meet it quite differently, and its screening of the sheet's gap isn't included.", "A stack has a gap if r²SCAN gives it over 0.3 eV at its one k-point. The others are averaged in, and the mean is unsound if they are the majority.", "By our own rule, a cell is partly crystallised if its cations' strongest Bragg peak is over half a perfect crystal's. Glassy ones have 0.15 to 0.4 of it, and some lie between.", "The hybrid's gaps of these glasses can miss those of real films by about 2 eV either way. Silica's is 9.9 eV against a measured 8.9 (Afanas'ev and Stesmans, 2000).", "The quick quench leaves defects in some films, such as molecules of water, or silicon with under four anions."], "this_stack": {"electron_barrier_ev": 0.41, "hole_barrier_ev": 2.448, "r2scan_gap_at_one_k_point_ev": 1.82}, "mean_of_all_stacks": {"electron_barrier_ev": 0.622, "hole_barrier_ev": 2.236, "percent_with_a_gap": 100.0}, "partly_crystallised": false, "strongest_bragg_peak_of_the_cations": 0.218, "closest_pair_across_without_hydrogen": {"atoms": "S–O", "angstrom": 2.77}, "hydrogens_on_no_anion": 0, "oxygens_with_two_or_more_hydrogens": 0, "quench_ps": 13.8, "structure_from_learned_potential": {"lattice_angstrom": [[10.97, 0.0, 0.0], [-5.485, 9.5, 0.0], [0.0, 0.0, 22.716]], "sites_fractional": [["W", 0.1585, 0.6616, 0.0842], ["S", 0.8257, 0.3291, 0.0152], ["S", 0.824, 0.3274, 0.1527], ["W", 0.325, 0.9947, 0.0828], ["S", 0.99, 0.6612, 0.0178], ["S", 0.9905, 0.6609, 0.1528], ["W", 0.1576, 0.1608, 0.0835], ["S", 0.826, 0.8282, 0.0147], ["S", 0.8233, 0.8279, 0.1524], ["W", 0.3245, 0.4947, 0.083], ["S", 0.9915, 0.162, 0.0148], ["S", 0.9912, 0.1609, 0.1527], ["W", 0.4921, 0.8284, 0.0819], ["S", 0.1559, 0.4941, 0.0154], ["S", 0.1587, 0.4953, 0.1526], ["W", 0.491, 0.3278, 0.0829], ["S", 0.1566, 0.9932, 0.0148], ["S", 0.1596, 0.9951, 0.1525], ["W", 0.6572, 0.6612, 0.0829], ["S", 0.3235, 0.3272, 0.0142], ["S", 0.3248, 0.3283, 0.1518], ["W", 0.8245, 0.9949, 0.0833], ["S", 0.4907, 0.6605, 0.0134], ["S", 0.491, 0.6623, 0.1513], ["W", 0.6578, 0.1611, 0.0832], ["S", 0.3225, 0.8268, 0.0138], ["S", 0.328, 0.8298, 0.1507], ["W", 0.8229, 0.4936, 0.0844], ["S", 0.4913, 0.1611, 0.0139], ["S", 0.4909, 0.1613, 0.1517], ["W", 0.9911, 0.8286, 0.0847], ["S", 0.6588, 0.4947, 0.0143], ["S", 0.6563, 0.4948, 0.1522], ["W", 0.991, 0.3273, 0.0841], ["S", 0.6593, 0.9961, 0.0137], ["S", 0.6571, 0.9941, 0.1518], ["Ti", 0.2262, 0.9884, 0.6645], ["O", 0.1554, 0.8298, 0.6214], ["O", 0.9061, 0.8129, 0.6268], ["Ti", 0.2457, 0.9136, 0.7966], ["O", 0.0668, 0.0803, 0.3099], ["Ti", 0.1257, 0.5199, 0.5349], ["Ti", 0.1485, 0.5292, 0.6806], ["Ti", 0.8316, 0.3531, 0.4405], ["O", 0.5267, 0.1821, 0.3754], ["O", 0.766, 0.0422, 0.3102], ["O", 0.5727, 0.6979, 0.7607], ["Ti", 0.0548, 0.1172, 0.4723], ["O", 0.6969, 0.5318, 0.7292], ["Sc", 0.6277, 0.4031, 0.5256], ["O", 0.2529, 0.9742, 0.3461], ["O", 0.7184, 0.4432, 0.4377], ["O", 0.117, 0.4263, 0.7802], ["O", 0.0044, 0.7661, 0.4202], ["O", 0.7299, 0.4933, 0.6018], ["O", 0.2154, 0.2188, 0.5227], ["O", 0.2249, 0.7415, 0.8059], ["O", 0.7215, 0.2691, 0.8155], ["Sc", 0.3198, 0.8317, 0.5734], ["O", 0.1031, 0.9085, 0.8392], ["O", 0.4599, 0.7631, 0.5207], ["O", 0.6434, 0.9685, 0.7183], ["Ti", 0.5532, 0.5172, 0.7789], ["Sc", 0.1368, 0.4908, 0.3869], ["O", 0.4556, 0.3142, 0.5876], ["O", 0.2142, 0.1253, 0.6258], ["O", 0.6684, 0.8098, 0.6083], ["O", 0.3739, 0.0293, 0.7261], ["O", 0.9202, 0.9829, 0.4052], ["Sc", 0.5408, 0.0502, 0.6667], ["O", 0.3723, 0.4792, 0.8129], ["O", 0.1982, 0.618, 0.6079], ["O", 0.9434, 0.5055, 0.3656], ["O", 0.9539, 0.7812, 0.3126], ["O", 0.8927, 0.1119, 0.499], ["Sc", 0.5733, 0.4053, 0.6616], ["O", 0.8556, 0.8517, 0.8228], ["O", 0.7105, 0.4855, 0.3212], ["Ti", 0.5506, 0.6741, 0.5505], ["O", 0.5351, 0.8525, 0.8403], ["O", 0.4108, 0.0377, 0.8352], ["Ti", 0.3575, 0.0696, 0.4252], ["O", 0.254, 0.5966, 0.885], ["O", 0.1514, 0.1847, 0.7818], ["O", 0.9161, 0.0837, 0.6062], ["Sc", 0.6053, 0.034, 0.3654], ["O", 0.983, 0.3727, 0.5801], ["O", 0.9736, 0.649, 0.5346], ["O", 0.4286, 0.3789, 0.3863], ["O", 0.8757, 0.2762, 0.7309], ["O", 0.1745, 0.7582, 0.2572], ["Ti", 0.8562, 0.6401, 0.3621], ["O", 0.4471, 0.8535, 0.6372], ["Sc", 0.8192, 0.4321, 0.7377], ["Ti", 0.0181, 0.99, 0.7812], ["O", 0.246, 0.457, 0.5345], ["Ti", 0.52, 0.1862, 0.7851], ["O", 0.8038, 0.2117, 0.3926], ["Sc", 0.9372, 0.652, 0.6201], ["Ti", 0.2951, 0.8412, 0.3181], ["O", 0.5904, 0.8539, 0.4121], ["O", 0.2513, 0.6994, 0.3717], ["O", 0.4162, 0.402, 0.7141], ["O", 0.0697, 0.3636, 0.3133], ["Ti", 0.0708, 0.5732, 0.8561], ["Ti", 0.8602, 0.904, 0.5778], ["O", 0.4746, 0.9292, 0.2997], ["O", 0.3299, 0.5644, 0.4279], ["O", 0.6739, 0.578, 0.8525], ["O", 0.8672, 0.1005, 0.8275], ["O", 0.4987, 0.3213, 0.8092], ["O", 0.9292, 0.568, 0.8025], ["Ti", 0.0707, 0.9556, 0.3559], ["O", 0.2184, 0.7089, 0.4942], ["O", 0.1144, 0.272, 0.4208], ["O", 0.8933, 0.9833, 0.7277], ["O", 0.007, 0.9336, 0.5181], ["Sc", 0.5223, 0.7451, 0.6759], ["Sc", 0.7163, 0.9062, 0.7918], ["O", 0.0229, 0.6662, 0.9037], ["Ti", 0.0705, 0.8081, 0.4936], ["Sc", 0.9595, 0.1603, 0.3492], ["O", 0.3968, 0.0487, 0.6063], ["O", 0.5262, 0.5167, 0.5061], ["O", 0.7186, 0.1418, 0.6189], ["Ti", 0.3844, 0.7509, 0.4436], ["O", 0.0177, 0.4422, 0.4631], ["O", 0.9637, 0.3859, 0.8765], ["O", 0.4479, 0.2178, 0.4841], ["Sc", 0.8392, 0.106, 0.6834], ["Ti", 0.5822, 0.3725, 0.3754], ["O", 0.7464, 0.2757, 0.511], ["O", 0.1813, 0.0657, 0.4254], ["O", 0.167, 0.368, 0.6728], ["Ti", 0.7423, 0.8341, 0.43], ["Ti", 0.9254, 0.2753, 0.8105], ["O", 0.9863, 0.5482, 0.685], ["Sc", 0.3712, 0.6678, 0.8071], ["Ti", 0.2415, 0.3617, 0.7558], ["Sc", 0.3354, 0.3945, 0.4595], ["O", 0.2678, 0.9619, 0.5068], ["Ti", 0.3276, 0.1341, 0.5523], ["Sc", 0.2862, 0.3601, 0.6049], ["O", 0.4577, 0.5662, 0.618], ["O", 0.6098, 0.2613, 0.7067], ["O", 0.7331, 0.7898, 0.5079], ["Sc", 0.9016, 0.7068, 0.8507], ["Ti", 0.8455, 0.2023, 0.5587], ["O", 0.3166, 0.6382, 0.7171], ["O", 0.4196, 0.9403, 0.4229], ["O", 0.7261, 0.6876, 0.3913], ["O", 0.1126, 0.9236, 0.7322], ["H", 0.1238, 0.3786, 0.278], ["H", 0.7389, 0.9777, 0.2775], ["H", 0.082, 0.7484, 0.2621], ["H", 0.9064, 0.4523, 0.3297], ["H", 0.2477, 0.5153, 0.9025], ["H", 0.508, 0.9178, 0.8559], ["H", 0.73, 0.3097, 0.8542], ["H", 0.6236, 0.5021, 0.8816]]}, "structure_after_r2scan": {"lattice_angstrom": [[10.97, 0.0, 0.0], [-5.485, 9.5, 0.0], [0.0, 0.0, 22.716]], "sites_fractional": [["W", 0.1662, 0.581, 0.0867], ["S", 0.8317, 0.2469, 0.0164], ["S", 0.8318, 0.2462, 0.155], ["W", 0.3321, 0.9142, 0.0857], ["S", 0.9992, 0.578, 0.0182], ["S", 0.9976, 0.5798, 0.1551], ["W", 0.1654, 0.0812, 0.0845], ["S", 0.8334, 0.7471, 0.0154], ["S", 0.832, 0.7472, 0.1538], ["W", 0.3329, 0.414, 0.0853], ["S", 0.9987, 0.0814, 0.0156], ["S", 0.9985, 0.0799, 0.154], ["W", 0.4992, 0.7474, 0.0851], ["S", 0.1656, 0.4147, 0.0169], ["S", 0.1657, 0.413, 0.1549], ["W", 0.4986, 0.2472, 0.0849], ["S", 0.1657, 0.9136, 0.0159], ["S", 0.1651, 0.9161, 0.1536], ["W", 0.6658, 0.5806, 0.0847], ["S", 0.3326, 0.2479, 0.0156], ["S", 0.3321, 0.2468, 0.1541], ["W", 0.8325, 0.914, 0.0846], ["S", 0.4986, 0.5805, 0.0157], ["S", 0.4999, 0.5809, 0.1541], ["W", 0.6654, 0.0804, 0.0855], ["S", 0.3315, 0.7474, 0.0168], ["S", 0.3346, 0.7486, 0.1548], ["W", 0.8317, 0.4128, 0.086], ["S", 0.4987, 0.08, 0.0162], ["S", 0.4988, 0.0813, 0.1545], ["W", 0.9992, 0.747, 0.0853], ["S", 0.6664, 0.4136, 0.0158], ["S", 0.6645, 0.414, 0.1543], ["W", 0.9982, 0.2468, 0.0854], ["S", 0.6653, 0.9142, 0.0158], ["S", 0.6663, 0.9137, 0.1542], ["Ti", 0.2226, 0.0102, 0.6648], ["O", 0.1544, 0.8525, 0.6217], ["O", 0.9055, 0.8358, 0.6259], ["Ti", 0.2414, 0.9376, 0.7967], ["O", 0.0687, 0.1028, 0.3095], ["Ti", 0.1238, 0.5442, 0.5338], ["Ti", 0.1443, 0.5518, 0.6797], ["Ti", 0.8306, 0.3763, 0.439], ["O", 0.5244, 0.2032, 0.3734], ["O", 0.7649, 0.0595, 0.3108], ["O", 0.5706, 0.7225, 0.7593], ["Ti", 0.0546, 0.143, 0.4709], ["O", 0.6947, 0.5563, 0.7278], ["Sc", 0.6254, 0.426, 0.5243], ["O", 0.2522, 0.9928, 0.3448], ["O", 0.7153, 0.4649, 0.436], ["O", 0.1131, 0.4429, 0.78], ["O", 0.0018, 0.791, 0.4194], ["O", 0.728, 0.5167, 0.6004], ["O", 0.2157, 0.2437, 0.521], ["O", 0.2191, 0.7648, 0.8079], ["O", 0.7186, 0.2981, 0.8163], ["Sc", 0.318, 0.855, 0.5729], ["O", 0.0988, 0.9336, 0.8389], ["O", 0.4612, 0.7889, 0.5203], ["O", 0.6425, 0.995, 0.7176], ["Ti", 0.5493, 0.543, 0.778], ["Sc", 0.1361, 0.5152, 0.385], ["O", 0.4543, 0.3394, 0.5866], ["O", 0.2123, 0.1476, 0.6242], ["O", 0.6665, 0.8309, 0.6081], ["O", 0.3697, 0.0508, 0.7254], ["O", 0.9228, 0.0093, 0.4047], ["Sc", 0.5392, 0.0739, 0.6668], ["O", 0.3701, 0.5034, 0.8112], ["O", 0.1946, 0.6413, 0.6073], ["O", 0.9425, 0.5294, 0.3646], ["O", 0.9577, 0.8037, 0.311], ["O", 0.896, 0.1421, 0.4977], ["Sc", 0.5724, 0.4268, 0.6616], ["O", 0.8512, 0.8772, 0.8224], ["O", 0.7108, 0.51, 0.3194], ["Ti", 0.5496, 0.6981, 0.5495], ["O", 0.5283, 0.8754, 0.8384], ["O", 0.4063, 0.0617, 0.8344], ["Ti", 0.3585, 0.0935, 0.4245], ["O", 0.2455, 0.6149, 0.8849], ["O", 0.153, 0.2057, 0.7796], ["O", 0.9106, 0.1054, 0.6055], ["Sc", 0.6045, 0.0551, 0.3646], ["O", 0.9806, 0.3965, 0.5796], ["O", 0.9753, 0.6735, 0.5338], ["O", 0.4302, 0.4027, 0.3857], ["O", 0.8717, 0.3033, 0.7317], ["O", 0.1713, 0.761, 0.2565], ["Ti", 0.8554, 0.6636, 0.3604], ["O", 0.4449, 0.8769, 0.6368], ["Sc", 0.8172, 0.4613, 0.7404], ["Ti", 0.0146, 0.0126, 0.7807], ["O", 0.2439, 0.4813, 0.5331], ["Ti", 0.5177, 0.2109, 0.7847], ["O", 0.8036, 0.2351, 0.3917], ["Sc", 0.9351, 0.6736, 0.6194], ["Ti", 0.2921, 0.8594, 0.3161], ["O", 0.5896, 0.8765, 0.4114], ["O", 0.2497, 0.7258, 0.3735], ["O", 0.4143, 0.4276, 0.7117], ["O", 0.0676, 0.3878, 0.312], ["Ti", 0.0644, 0.6034, 0.8601], ["Ti", 0.8573, 0.9267, 0.5776], ["O", 0.4727, 0.9467, 0.3001], ["O", 0.3303, 0.5885, 0.4258], ["O", 0.6677, 0.5999, 0.8517], ["O", 0.8622, 0.1265, 0.8274], ["O", 0.4949, 0.3456, 0.8076], ["O", 0.9264, 0.5989, 0.8053], ["Ti", 0.072, 0.9769, 0.355], ["O", 0.2199, 0.732, 0.4941], ["O", 0.1153, 0.2972, 0.4188], ["O", 0.8904, 0.0087, 0.7273], ["O", 0.0041, 0.9586, 0.517], ["Sc", 0.5181, 0.7668, 0.675], ["Sc", 0.7127, 0.9318, 0.7914], ["O", 0.0142, 0.6943, 0.9082], ["Ti", 0.0676, 0.8342, 0.4931], ["Sc", 0.9604, 0.1835, 0.3467], ["O", 0.3952, 0.0722, 0.6057], ["O", 0.5249, 0.5405, 0.5052], ["O", 0.7173, 0.1678, 0.6188], ["Ti", 0.3848, 0.7751, 0.4427], ["O", 0.0173, 0.4672, 0.4615], ["O", 0.9583, 0.4145, 0.8768], ["O", 0.4474, 0.2394, 0.4837], ["Sc", 0.8391, 0.134, 0.6837], ["Ti", 0.5819, 0.394, 0.373], ["O", 0.7446, 0.299, 0.5096], ["O", 0.183, 0.0896, 0.4241], ["O", 0.1635, 0.3903, 0.6718], ["Ti", 0.7441, 0.8604, 0.4288], ["Ti", 0.9224, 0.3021, 0.8113], ["O", 0.9835, 0.5727, 0.6859], ["Sc", 0.3634, 0.6891, 0.8078], ["Ti", 0.2382, 0.3832, 0.7543], ["Sc", 0.3347, 0.4193, 0.4576], ["O", 0.2638, 0.9845, 0.507], ["Ti", 0.3263, 0.1572, 0.5528], ["Sc", 0.2851, 0.3851, 0.6037], ["O", 0.4519, 0.5906, 0.6166], ["O", 0.6073, 0.2835, 0.707], ["O", 0.7327, 0.8164, 0.5068], ["Sc", 0.8945, 0.7343, 0.8549], ["Ti", 0.8427, 0.2269, 0.5579], ["O", 0.3104, 0.6602, 0.7174], ["O", 0.423, 0.9665, 0.4247], ["O", 0.7278, 0.7133, 0.3907], ["O", 0.1075, 0.9443, 0.7317], ["H", 0.106, 0.407, 0.2726], ["H", 0.736, 0.9923, 0.2791], ["H", 0.0798, 0.7538, 0.2619], ["H", 0.9072, 0.4759, 0.3285], ["H", 0.2355, 0.5296, 0.9019], ["H", 0.5034, 0.9398, 0.8567], ["H", 0.7267, 0.3381, 0.8551], ["H", 0.6184, 0.5256, 0.8803]]}, "definitions": "The barrier for holes is the channel's valence edge less the insulator's, and that for electrons is the insulator's conduction edge less the channel's. By our own rule, the glass's valence edge passes over one filled level for every 20 anions, which in oxides usually puts it 0.2 to 0.7 eV under the highest, and with nitrogen can put it further. Its conduction edge passes over up to as many empty levels that are spread over fewer than ten atoms.", "run_times": ["r²SCAN and HSE06 on the channel in our DFT code, 2 runs (3 to 12 atoms): 22 to 28 s each on 16 vCPUs (AMD EPYC, Intel Xeon).", "melt, quench and vibrations of the glass with PET-MAD, 6 runs (112 atoms): 1,436 to 2,249 s each on 4 vCPUs (AMD EPYC, Intel Xeon).", "r²SCAN relaxation of the glass in our DFT code, 6 runs (112 atoms): 162 to 376 s each on 16 vCPUs (AMD EPYC, Intel Xeon).", "levels of the glass in our DFT code, once with HSE06 and twice with dielectric-dependent PBE0, 6 runs (112 atoms): 349 to 673 s each on 16 vCPUs (AMD EPYC, Intel Xeon).", "melt and quench of the film with PET-MAD, 16 runs (124 atoms): 1,989 to 2,573 s each on 4 vCPUs (AMD EPYC).", "relaxation of the sheet on the film with PET-MAD and D3, 16 runs (160 atoms): 402 to 742 s each on 4 vCPUs (AMD EPYC).", "r²SCAN+rVV10 relaxation of the stack in our DFT code, 16 runs (160 atoms): 51 to 169 s each on 16 vCPUs (AMD EPYC, Intel Xeon)."]}